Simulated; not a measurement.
{"formula": "In2HfF11", "space_group": "Ibam", "property": "effective masses", "method": {"name": "r²SCAN without spin–orbit coupling or phonons, as the bare bands' conductivity masses, averaged over each edge's carriers at 300 K", "program": "The DFT code and BoltzTraP2 26.3.1"}, "notes": ["A carrier's mass is the harmonic mean over directions.", "The distance to the next band is the least at one k-point, among the states within 0.1 eV of the edge.", "A density-of-states mass is that of one band with both spins which would hold as many carriers.", "The moments are held in their order, which a real crystal may have lost at 300 K. Another order, even of nearly the same energy, can halve or double a heavy mass.", "Values are capped at 50 mₑ. A heavier mass is only rough, and the interpolation's noise can make it far too light.", "Coordinates of k are in the reciprocal axes of the conventional cell.", "The remaining notes are on the crystal's structure and ground state.", "Where the moments lie on non-metals, the gap in r²SCAN can be far narrower than a hybrid functional's.", "r²SCAN can choose the wrong magnetic order, or give one to a crystal that really has none."], "caution": "Some of these results are doubtful; see the notes after them.", "values": {"electron_mass_mₑ": 29, "electron_masses_by_direction_mₑ": {"along b": 13, "along c": "over 50", "along a": "over 50"}, "electron_density_of_states_mass_mₑ": 13, "effective_density_of_conduction_states_at_300_K_per_cm3": 1.2e+21, "conduction_bottom_at": "near k = (0.06, 0.39, 0)", "distance_to_the_next_conduction_band_of_its_spin_eV": 0.0, "distance_to_the_conduction_bottom_of_the_other_spin_eV": 4.26, "hole_mass_mₑ": 12, "hole_masses_by_direction_mₑ": {"along c": 9.6, "along a": 10, "along b": 19}, "hole_density_of_states_mass_mₑ": 5.7, "effective_density_of_valence_states_at_300_K_per_cm3": 3.4e+20, "valence_top_at": "zone-boundary point k = (0, 0, 1)", "distance_to_the_next_valence_band_of_its_spin_eV": 0.0, "distance_to_the_valence_top_of_the_other_spin_eV": 0.04}, "structure": {"cell": {"a": 7.791, "b": 9.784, "c": 10.275}, "sites": [["In", "8j", 0.1661, 0.305, 0], ["Hf", "4a", 0, 0, 0.25], ["F", "4d", 0.5, 0, 0], ["F", "8j", 0.1067, 0.6897, 0], ["F", "16k", 0.0973, 0.1662, 0.1457], ["F", "16k", 0.2078, 0.0728, 0.3638]], "relaxed_in": "r²SCAN", "starting_structure": "a calculated one from the Alexandria database"}, "ground_state": {"method": "r²SCAN", "program": "dft", "energy_above_hull_meV_per_atom": 83, "magnetic_order": "ferromagnetic", "kind_of_order_is_decided_in_this_method": false}, "notes_on_the_results": {"notes": ["Electrons, whose edge lies at a point near k = (0.06, 0.39, 0): 12.6 mₑ along b, 69 along c and 95 along a, with a harmonic mean of 28.8. Their density-of-states mass, that of one band with both spins which would hold as many carriers as all their valleys do, is 13.4 mₑ. At the edge's own wavevector, the next band of its spin lies 0.06 eV higher. Among the states within 0.1 eV of the edge, that vertical distance falls to zero. The other spin's edge lies about 4.26 eV higher.", "The gap of these bands, 1.33 eV, is well under HSE06's, 3.00, so their edges may be other states than the real ones, or have other shapes.", "The remaining notes are on the crystal's structure and ground state.", "The magnetic order is undecided, since the lowest states are too close to rank with confidence."], "on_the_method": {"known_error": "We have no test on magnets or on bands as narrow as its electrons' and holes', whose masses depend strongly on the functional, and whose real carriers often hop as small polarons."}}, "run_times": {"this_property": ["r²SCAN single point with band energies, 5 runs (28 atoms, 128 k-points, spin-polarised): from 15 s (bands at 1 k-point) to 2.0 min (bands at 320 k-points) on 16 vCPUs (AMD EPYC), summing to 5.4 min.", "BoltzTraP2, band interpolation and Boltzmann transport (28 atoms, 22 bands, 142 irreducible k-points): 7 s on 4 vCPUs (AMD EPYC).", "Together these used 87 vCPU-minutes."]}}